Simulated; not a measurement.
{"material": "amorphous SiO₂/largely crystalline HfO₂ with an oxide layer of 75% Sn and 25% Al", "family": "dipole layers between amorphous silica and largely crystalline hafnia", "design": {"dopant": "Sn", "codopant": "Al", "share": 25}, "added_cations_1e14_per_cm2": {"Al": 1.81, "Sn": 5.44}, "method": "Learned potentials made this structure. NEP89 quenched the two films, and PET-MAD relaxed them, and then, with every mass set to 25 u, melted the middle of the stack at 5000 K, held it at 3200 K for 4.5 ps, cooled it to 1400 K in 9 ps and then to 100 K, and relaxed it. r²SCAN at 500 eV (PAW, Γ point, dipole correction) then relaxed it for up to 12 steps, towards 0.12 eV/Å. Atoms tagged 0 stayed where the potentials put them, and those tagged 2 moved as one body. The undoped stacks' and crystalline oxides' values were calculated beforehand in the DFT code, with the same PAW files. A threshold shift is the vacuum step of a blank, which is the same stack with a layer of HfO₂, less this stack's.", "check_against_measurements": "This method missed its check: for six elements, differences between mean shifts were 0.32 V off, where 0.25 was allowed and predicting no change gives 0.44. That supports a large change's direction, and not its size. The other quantities are unchecked. Measured with Al alone, in other stacks: +40 mV for each 10¹⁴/cm² (Suarez-Segovia et al., IEEE Electron Device Letters), and +0.12 V for 0.56 nm of its oxide (Zheng et al., IEEE Transactions on Electron Devices, 2022). No measured shift was compared for Sn.", "limits": "There is no silicon channel, gate metal or fixed charge, and the layer was put at the interface by hand. The potentials have no explicit long-range electrostatics. PET-MAD's energies favour large dipoles more than r²SCAN's do, so it probably exaggerates differences between layers. The slab's free faces can set its gap. The melt's height is fixed by an assumed volume for each oxide, which the added thickness mostly repeats.", "note": "This is one small glass. Its step scatters from glass to glass by 0.6 to 1.2 V, depending on the layer, so only the mean of many is a prediction. A state's shares are as the DFT code divides it among the atoms, and another division would give other shares.", "zero_of_the_shifts": "The blank only adds HfO₂ to HfO₂, which should shift nothing, yet its vacuum step lies 0.26 ± 0.05 V from that of the stack with no layer, for an unknown cause. So the zero of these shifts is unsure by about that much, and those from the blank were mostly more negative than the measured ones.", "threshold_shift_of_all_cells_V": {"mean": 0.015, "standard_error": 0.067, "cells": 117, "mean_from_the_stack_with_no_layer": 0.282}, "r2SCAN": {"vacuum_step_hafnia_less_silica_eV": -0.977, "slab_gap_eV": 2.727, "highest_filled_state_shares": {"O": 0.96, "Si": 0.0, "Hf": 0.04, "Sn": 0.0, "Al": 0.0}, "lowest_empty_state_shares": {"O": 0.57, "Si": 0.01, "Hf": 0.12, "Sn": 0.28, "Al": 0.02}, "threshold_shift_V": -0.848, "largest_force_left_eV_per_angstrom": 0.088, "dopants": {"Al": {"effective_coordination_number": 4.6, "oxygen_bond_angstrom": 1.862, "share_of_its_oxygens_on_Si": 0.2, "share_of_its_oxygens_on_Hf": 0.9}, "Sn": {"effective_coordination_number": 4.79, "oxygen_bond_angstrom": 2.021, "share_of_its_oxygens_on_Si": 0.43, "share_of_its_oxygens_on_Hf": 0.68}}, "Si_O_Si_bridges": 41, "oxygens_on_one_Si": 15, "O_O_bonds": 0}, "structure_from_the_learned_potentials": {"cell_angstrom": [10.5, 10.5, 29.0], "elements": "O Si O O O O O O Si Si O O O Si O O O Si O O Si O O O Si Si O Si Si Si Si O O O O O O Si Si O Si O Si O O O O O Si Si O O O Si O O O Si O O Si O Si O O Si Si O O O O O Hf O O O Hf O O O O O O O O O Hf O Hf O O O O O O O Hf O O O O O Hf O Hf O O O Hf O Hf Hf Hf O O O Hf O Hf Hf O O O Hf Hf O Hf O Hf O O Hf O O O Hf O Hf Hf Hf O Hf O O O Sn O O O Sn O Sn Sn O Sn O O O O Sn Al O Al O O O O", "tags": "11000011000111110101000110110001100010001001010111000100100101010110100021211122221122221212212211122111121222221212111121122122212211111212211111111111111111111111111", "positions_angstrom": [[0.959, 7.021, 12.493], [0.697, 1.279, 9.201], [7.84, 9.416, 5.617], [8.157, 5.403, 7.406], [1.144, 0.239, 5.864], [3.814, 4.537, 5.604], [6.449, 8.866, 10.409], [6.584, 0.872, 9.719], [5.002, 1.686, 6.139], [2.759, 5.348, 6.567], [5.724, 2.92, 5.394], [3.127, 3.159, 12.058], [4.213, 9.993, 9.408], [4.541, 2.618, 11.545], [7.008, 6.236, 16.883], [5.808, 6.949, 12.121], [7.448, 3.324, 8.915], [10.218, 3.843, 10.908], [1.737, 1.59, 7.986], [4.024, 0.913, 11.478], [8.158, 5.497, 5.779], [0.932, 2.723, 5.666], [3.029, 6.828, 5.986], [9.35, 4.762, 9.841], [3.171, 10.352, 10.58], [9.995, 9.21, 8.669], [7.46, 2.703, 14.183], [1.839, 5.664, 12.316], [6.322, 9.556, 6.183], [4.019, 7.942, 6.601], [8.679, 4.283, 8.457], [5.259, 5.663, 9.954], [1.658, 0.35, 10.185], [1.177, 5.092, 6.466], [6.14, 9.698, 7.801], [0.122, 8.522, 5.621], [1.976, 5.037, 13.798], [4.744, 5.787, 8.463], [5.435, 4.437, 5.848], [9.903, 0.354, 8.719], [4.917, 5.762, 11.542], [5.652, 0.36, 5.523], [0.051, 3.935, 6.244], [5.403, 4.31, 12.198], [9.838, 3.474, 7.638], [5.035, 2.9, 10.038], [8.956, 8.503, 7.657], [0.217, 2.516, 10.076], [0.532, 2.509, 18.883], [6.187, 2.304, 9.048], [4.578, 7.365, 8.038], [5.369, 8.294, 5.769], [9.338, 4.465, 5.29], [6.513, 8.4, 11.987], [8.583, 6.984, 5.379], [2.973, 9.179, 6.51], [1.015, 4.727, 11.282], [1.333, 9.26, 6.468], [5.412, 1.902, 7.685], [3.333, 6.003, 11.718], [9.041, 8.372, 6.035], [6.74, 5.05, 14.169], [1.845, 1.586, 6.366], [10.009, 8.592, 10.158], [5.596, 4.886, 7.41], [6.088, 3.614, 13.691], [5.861, 9.948, 9.359], [3.397, 1.702, 5.957], [9.357, 1.174, 14.698], [3.217, 5.222, 8.15], [0.969, 8.95, 8.024], [6.674, 5.241, 5.149], [6.479, 7.801, 23.424], [9.055, 7.832, 18.013], [10.436, 6.062, 23.798], [7.136, 1.134, 19.363], [0.825, 0.436, 14.735], [9.659, 2.568, 19.779], [2.378, 9.559, 23.845], [5.182, 9.55, 23.794], [2.696, 4.303, 22.021], [10.477, 4.314, 21.834], [4.156, 0.984, 17.933], [4.474, 2.542, 20.169], [2.378, 6.053, 23.839], [7.952, 0.804, 22.033], [6.478, 0.802, 23.421], [7.624, 9.555, 23.851], [8.244, 2.55, 18.248], [10.483, 0.805, 21.838], [5.601, 2.116, 12.738], [10.428, 2.566, 23.788], [2.702, 0.804, 22.03], [2.819, 0.949, 13.991], [5.233, 7.795, 21.836], [7.955, 7.808, 22.04], [4.558, 2.614, 16.645], [4.261, 4.211, 17.953], [5.607, 9.405, 12.869], [5.225, 4.3, 21.828], [2.372, 2.558, 23.84], [1.339, 3.925, 18.576], [8.095, 5.42, 15.503], [6.188, 9.212, 18.991], [4.854, 7.774, 19.589], [10.485, 7.82, 21.845], [7.178, 4.0, 19.196], [7.949, 4.31, 22.028], [3.816, 6.052, 22.311], [7.619, 2.555, 23.839], [9.067, 6.058, 22.324], [1.228, 4.307, 23.418], [5.279, 4.369, 19.723], [5.231, 0.797, 21.833], [3.843, 9.632, 20.042], [5.181, 6.046, 23.79], [2.318, 10.265, 18.18], [9.278, 7.021, 15.274], [10.45, 7.753, 19.767], [7.934, 5.899, 18.585], [5.177, 2.553, 23.787], [9.263, 9.466, 20.164], [6.269, 6.342, 19.583], [1.234, 7.808, 23.428], [1.229, 0.807, 23.422], [10.461, 9.178, 15.588], [3.818, 9.554, 22.316], [7.624, 6.051, 23.849], [9.062, 2.559, 22.314], [6.578, 2.552, 16.896], [10.434, 9.566, 23.809], [3.812, 2.554, 22.31], [1.452, 1.213, 19.154], [9.18, 6.261, 20.149], [3.904, 5.882, 20.143], [7.445, 1.013, 15.49], [5.369, 0.89, 15.33], [6.474, 4.302, 23.416], [5.21, 0.725, 19.686], [9.071, 9.558, 22.328], [2.703, 7.806, 22.033], [2.539, 5.792, 18.457], [9.723, 4.154, 14.987], [2.379, 3.3, 16.011], [8.956, 4.546, 17.368], [9.016, 8.722, 14.18], [0.959, 8.717, 18.139], [8.048, 8.277, 12.499], [2.781, 9.088, 11.516], [0.51, 4.153, 16.539], [1.881, 0.289, 16.418], [8.052, 9.737, 18.661], [4.662, 0.425, 13.534], [0.953, 6.165, 16.971], [0.843, 8.711, 11.575], [7.5, 9.626, 15.007], [0.761, 2.314, 13.864], [4.71, 3.43, 14.705], [9.348, 3.389, 12.17], [2.579, 3.164, 13.974], [10.458, 7.792, 16.725], [3.633, 7.461, 18.084], [9.475, 2.797, 13.813], [0.082, 9.716, 13.101], [10.292, 2.378, 17.375], [8.405, 0.579, 17.269], [1.46, 6.538, 19.809]]}, "structure_after_r2SCAN": {"cell_angstrom": [10.5, 10.5, 29.0], "elements": "O Si O O O O O O Si Si O O O Si O O O Si O O Si O O O Si Si O Si Si Si Si O O O O O O Si Si O Si O Si O O O O O Si Si O O O Si O O O Si O O Si O Si O O Si Si O O O O O Hf O O O Hf O O O O O O O O O Hf O Hf O O O O O O O Hf O O O O O Hf O Hf O O O Hf O Hf Hf Hf O O O Hf O Hf Hf O O O Hf Hf O Hf O Hf O O Hf O O O Hf O Hf Hf Hf O Hf O O O Sn O O O Sn O Sn Sn O Sn O O O O Sn Al O Al O O O O", "tags": "11000011000111110101000110110001100010001001010111000100100101010110100021211122221122221212212211122111121222221212111121122122212211111212211111111111111111111111111", "positions_angstrom": [[0.925, 7.102, 12.413], [0.68, 1.3, 9.194], [7.84, 9.416, 5.617], [8.157, 5.403, 7.406], [1.144, 0.239, 5.864], [3.814, 4.537, 5.604], [6.388, 8.909, 10.415], [6.575, 0.894, 9.72], [5.002, 1.686, 6.139], [2.759, 5.348, 6.567], [5.724, 2.92, 5.394], [3.094, 3.237, 12.025], [4.19, 10.062, 9.395], [4.509, 2.685, 11.525], [6.935, 6.466, 16.817], [5.754, 7.024, 12.127], [7.448, 3.324, 8.915], [10.212, 3.889, 10.883], [1.737, 1.59, 7.986], [3.999, 0.99, 11.47], [8.158, 5.497, 5.779], [0.932, 2.723, 5.666], [3.029, 6.828, 5.986], [9.345, 4.803, 9.82], [3.162, 10.41, 10.584], [9.995, 9.21, 8.669], [7.412, 2.876, 14.147], [1.816, 5.759, 12.254], [6.322, 9.556, 6.183], [4.019, 7.942, 6.601], [8.679, 4.283, 8.457], [5.28, 5.697, 9.945], [1.633, 0.38, 10.196], [1.177, 5.092, 6.466], [6.14, 9.698, 7.801], [0.122, 8.522, 5.621], [1.98, 5.17, 13.745], [4.744, 5.787, 8.463], [5.435, 4.437, 5.848], [9.903, 0.354, 8.719], [4.888, 5.842, 11.514], [5.652, 0.36, 5.523], [0.051, 3.935, 6.244], [5.365, 4.393, 12.174], [9.838, 3.474, 7.638], [5.03, 2.942, 10.023], [8.956, 8.503, 7.657], [0.208, 2.551, 10.06], [0.449, 2.744, 18.835], [6.178, 2.321, 9.047], [4.578, 7.365, 8.038], [5.369, 8.294, 5.769], [9.338, 4.465, 5.29], [6.432, 8.485, 12.0], [8.583, 6.984, 5.379], [2.973, 9.179, 6.51], [1.001, 4.779, 11.255], [1.333, 9.26, 6.468], [5.412, 1.902, 7.685], [3.3, 6.082, 11.631], [9.041, 8.372, 6.035], [6.635, 5.196, 14.169], [1.845, 1.586, 6.366], [10.001, 8.612, 10.161], [5.596, 4.886, 7.41], [6.022, 3.752, 13.671], [5.837, 9.984, 9.348], [3.397, 1.702, 5.957], [9.3, 1.327, 14.645], [3.217, 5.222, 8.15], [0.969, 8.95, 8.024], [6.674, 5.241, 5.149], [6.368, 8.092, 23.402], [8.952, 8.082, 17.982], [10.325, 6.353, 23.775], [7.032, 1.393, 19.322], [0.776, 0.586, 14.703], [9.575, 2.824, 19.728], [2.266, 9.849, 23.822], [5.071, 9.841, 23.772], [2.585, 4.594, 21.998], [10.366, 4.605, 21.812], [4.069, 1.261, 17.912], [4.372, 2.826, 20.143], [2.267, 6.344, 23.816], [7.841, 1.095, 22.011], [6.367, 1.092, 23.398], [7.513, 9.846, 23.828], [8.149, 2.814, 18.22], [10.372, 1.096, 21.815], [5.55, 2.207, 12.747], [10.317, 2.856, 23.766], [2.591, 1.094, 22.007], [2.757, 1.035, 13.949], [5.122, 8.086, 21.813], [7.844, 8.099, 22.017], [4.473, 2.874, 16.649], [4.192, 4.474, 17.925], [5.492, 9.476, 12.865], [5.114, 4.591, 21.806], [2.261, 2.848, 23.817], [1.27, 4.155, 18.521], [8.016, 5.598, 15.469], [6.086, 9.477, 18.969], [4.747, 8.052, 19.576], [10.374, 8.11, 21.822], [7.068, 4.259, 19.156], [7.838, 4.6, 22.005], [3.705, 6.343, 22.289], [7.508, 2.846, 23.817], [8.956, 6.349, 22.301], [1.117, 4.598, 23.395], [5.179, 4.656, 19.708], [5.12, 1.088, 21.81], [3.741, 9.92, 20.017], [5.07, 6.337, 23.767], [2.247, 10.48, 18.158], [9.199, 7.207, 15.24], [10.336, 8.013, 19.756], [7.831, 6.149, 18.539], [5.066, 2.844, 23.764], [9.15, 9.74, 20.139], [6.159, 6.615, 19.513], [1.123, 8.099, 23.405], [1.118, 1.098, 23.4], [10.386, 9.367, 15.564], [3.707, 9.845, 22.294], [7.513, 6.342, 23.826], [8.951, 2.849, 22.292], [6.511, 2.81, 16.832], [10.323, 9.857, 23.786], [3.702, 2.845, 22.287], [1.363, 1.44, 19.102], [9.05, 6.544, 20.121], [3.793, 6.163, 20.114], [7.382, 1.204, 15.46], [5.307, 1.047, 15.325], [6.363, 4.593, 23.394], [5.101, 1.015, 19.678], [8.96, 9.849, 22.306], [2.592, 8.097, 22.01], [2.437, 6.069, 18.431], [9.667, 4.342, 14.945], [2.326, 3.505, 15.985], [8.875, 4.783, 17.331], [8.944, 8.904, 14.161], [0.857, 8.954, 18.127], [7.964, 8.4, 12.52], [2.774, 9.153, 11.528], [0.461, 4.364, 16.491], [1.805, 0.492, 16.396], [7.95, 9.997, 18.639], [4.617, 0.531, 13.549], [0.874, 6.391, 16.918], [0.83, 8.823, 11.566], [7.429, 9.824, 14.965], [0.726, 2.482, 13.878], [4.63, 3.574, 14.665], [9.325, 3.453, 12.135], [2.55, 3.291, 13.942], [10.37, 8.006, 16.714], [3.495, 7.774, 18.084], [9.432, 2.95, 13.799], [0.037, 9.828, 13.067], [10.21, 2.616, 17.327], [8.329, 0.816, 17.243], [1.324, 6.762, 19.777]]}, "run_times": ["melt and quench of 2 cells with the learned potential PET-MAD, 64 runs (167 atoms): 3,048 to 6,376 s each on 4 vCPUs (AMD EPYC, Intel Xeon).", "r²SCAN relaxation, 128 runs (167 atoms): 121 to 1,069 s each on 16 vCPUs (AMD EPYC, Intel Xeon).", "HSE06 single point, 2 runs (167 atoms): 649 to 962 s each on 16 vCPUs (Intel Xeon)."]}